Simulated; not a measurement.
{"formula": "Na2Sc2TcO6", "space_group": "C2/m", "property": "band gap", "method": {"name": "HSE06, without phonons or spin–orbit coupling", "program": "dft", "known_error": "In our one test on a magnet of a 4d or 5d metal HSE06's gap was about 2 eV wider than the measured one, and in 44 magnetic insulators of 3d metals it missed by 0.7 eV on average."}, "notes": ["Whether the gap is direct is judged in the zone of the magnetic cell, which is twice as large as the crystal's primitive cell and folds its bands.", "Excitations within a partly filled d shell can absorb light far below this gap.", "The remaining notes are on the crystal's structure and ground state.", "r²SCAN can choose the wrong magnetic order, or give one to a crystal that really has none."], "values": {"band_gap_eV": 3.52, "gap_type": "direct", "least_direct_gap_eV": 3.52}, "structure": {"cell": {"a": 5.413, "b": 9.305, "c": 5.752, "beta": 107.73}, "sites": [["Na", "4g", 0, 0.1654, 0], ["Sc", "4h", 0, 0.3353, 0.5], ["Tc", "2c", 0, 0, 0.5], ["O", "4i", 0.2542, 0, 0.3046], ["O", "8j", 0.2212, 0.165, 0.6945]], "relaxed_in": "r²SCAN", "starting_structure": "a calculated one from the Alexandria database"}, "ground_state": {"method": "r²SCAN", "program": "dft", "energy_above_hull_meV_per_atom": 37, "band_gap_eV": 2.16, "magnetic_order": "antiferromagnetic"}, "run_times": {"this_property": ["HSE06 single point with band energies (22 atoms, 30 k-points, bands at 6 k-points, spin-polarised): 67 s on 16 vCPUs (Intel Xeon)."]}}